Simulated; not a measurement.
{"formula": "C13H18O6", "space_group": "C2", "property": "effective masses", "method": {"name": "r²SCAN+rVV10 without spin–orbit coupling or phonons, as the bare bands' conductivity masses, averaged over each edge's carriers at 300 K", "program": "The DFT code and BoltzTraP2 26.3.1"}, "notes": ["A carrier's mass is the harmonic mean over directions.", "The distance to the next band is the least at one k-point, among the states within 0.1 eV of the edge.", "A density-of-states mass gives the effective density of states at 300 K, and can lie under the conductivity mass where a band isn't parabolic.", "Values are capped at 50 mₑ. A heavier mass is only rough, and the interpolation's noise can make it far too light.", "Coordinates of k are in the reciprocal axes of the conventional cell.", "The remaining notes are on the crystal's structure and ground state.", "In a crystal of molecules, the gap in r²SCAN+rVV10 was typically 35 to 45% narrower than by G₀W₀ in our tests."], "structure": {"cell": {"a": 14.413, "b": 12.285, "c": 7.146, "beta": 96.01}, "sites": [["C", "4c", -0.003, 0, 0.2447], ["C", "4c", 0.0182, 0.803, 0.2675], ["C", "4c", 0.0244, 0.4258, 0.7426], ["C", "4c", 0.0534, 0.9142, 0.2886], ["C", "4c", 0.1094, 0.6878, 0.8135], ["C", "4c", 0.1216, 0.1264, 0.2948], ["C", "4c", 0.1396, 0.2196, 0.015], ["C", "4c", 0.1533, 0.9283, 0.3707], ["C", "4c", 0.1695, 0.0453, 0.4273], ["C", "4c", 0.1801, 0.3923, 0.6903], ["C", "4c", 0.2199, 0.0828, 0.5815], ["C", "4c", 0.2199, 0.8907, 0.2272], ["C", "4c", 0.2293, 0.5202, 0.2617], ["H", "4c", 0.0137, 0.4351, 0.1352], ["H", "4c", 0.0073, 0.493, 0.6461], ["H", "4c", 0.0072, 0.3489, 0.6719], ["H", "4c", 0.0759, 0.9906, 0.8072], ["H", "4c", 0.0651, 0.2372, 0.9951], ["H", "4c", 0.0721, 0.638, 0.9074], ["H", "4c", 0.1041, 0.6515, 0.6734], ["H", "4c", 0.1256, 0.2085, 0.3532], ["H", "4c", 0.1768, 0.2886, 0.0845], ["H", "4c", 0.1543, 0.5351, 0.2584], ["H", "4c", 0.1658, 0.8755, 0.494], ["H", "4c", 0.1634, 0.2056, 0.8774], ["H", "4c", 0.182, 0.6958, 0.869], ["H", "4c", 0.2023, 0.8061, 0.1902], ["H", "4c", 0.2104, 0.9393, 0.0995], ["H", "4c", 0.225, 0.171, 0.5943], ["H", "4c", 0.2415, 0.4329, 0.2732], ["H", "4c", 0.251, 0.0489, 0.8737], ["O", "4c", 0.0218, 0.1049, 0.2617], ["O", "4c", 0.0654, 0.7225, 0.3105], ["O", "4c", 0.0723, 0.7963, 0.8028], ["O", "4c", 0.1222, 0.4295, 0.8113], ["O", "4c", 0.1529, 0.3608, 0.5332], ["O", "4c", 0.1581, 0.1225, 0.121]], "relaxed_in": "r²SCAN+rVV10", "starting_structure": "a measured one from the Crystallography Open Database"}, "values": {"electron_mass_mₑ": 13, "electron_masses_by_direction_mₑ": {"along c": 4.4, "normal to the bc plane": "over 50", "along b": "over 50"}, "electron_density_of_states_mass_mₑ": 11, "effective_density_of_conduction_states_at_300_K_per_cm3": 9.4e+20, "conduction_bottom_at": "zone-boundary point k = (1, 0, 0)", "distance_to_the_next_conduction_band_eV": 0.13, "hole_mass_mₑ": 5.9, "hole_masses_by_direction_mₑ": {"along c": 2.0, "normal to the bc plane": "over 50", "along b": "over 50"}, "hole_density_of_states_mass_mₑ": 7.1, "effective_density_of_valence_states_at_300_K_per_cm3": 4.7e+20, "valence_top_at": "Γ", "distance_to_the_next_valence_band_eV": 0.4}, "ground_state": {"method": "r²SCAN+rVV10", "program": "dft", "energy_above_hull_meV_per_atom": 223, "magnetic_order": "none"}, "notes_on_the_results": {"notes": ["Electrons, whose edge lies at the zone-boundary point k = (1, 0, 0): 4.40 mₑ along c, 360 normal to the bc plane and 570 along b, with a harmonic mean of 13.0. Their density-of-states mass, with all bands and valleys, is 11.2 mₑ. At the edge's own wavevector, the next band lies 0.41 eV higher. Among the states within 0.1 eV of the edge, that vertical distance falls to about 0.13 eV.", "Holes, whose edge lies at Γ: 2.01 mₑ along c, 110 normal to the bc plane and 150 along b, with a harmonic mean of 5.86. Their density-of-states mass, with all bands and valleys, is 7.07 mₑ. At the edge's own wavevector, the next band lies 0.57 eV lower. Among the states within 0.1 eV of the edge, that vertical distance falls to about 0.40 eV.", "The remaining notes are on the crystal's structure and ground state.", "Its volume ends 6% smaller than in the measured structure from which it began. The calculation leaves out thermal and zero-point expansion."], "on_the_method": {"known_error": "We have no test on crystals of molecules or on bands as narrow as its electrons' and holes', whose masses depend strongly on the functional, and whose real carriers often hop as small polarons."}}, "run_times": {"this_property": ["r²SCAN+rVV10 single point with band energies, 4 runs (74 atoms, 16 k-points): from 27 s (bands at 30 k-points) to 4.2 min (bands at 320 k-points) on 16 vCPUs (Intel Xeon), summing to 8.3 min.", "BoltzTraP2, band interpolation and Boltzmann transport (74 atoms, 4 bands, 181 irreducible k-points): 3 s on 4 vCPUs (AMD EPYC).", "Together these used 2.2 vCPU-hours."]}}